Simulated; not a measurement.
{"formula": "C14H13NO6Zn", "space_group": "P-1", "property": "band gap", "method": {"name": "HSE06, without phonons or spin–orbit coupling, but for the values that name the coupling", "program": "dft", "known_error": "In our tests on 150 semiconductors to which it gave 1 to 4 eV, HSE06 missed the measured gap by 0.3 eV on average, and was up to about 1 eV too narrow in ionic ones."}, "notes": ["Coordinates of k are in the reciprocal axes of the conventional cell."], "caution": "The crystal's structure or ground state is in some doubt; see the notes after the results.", "structure": {"cell": {"a": 8.028, "b": 9.517, "c": 10.097, "alpha": 105.7, "beta": 97.19, "gamma": 114.62}, "sites": [["N", "2i", 0.1128, 0.2411, 0.2788], ["H", "2i", 0.0003, 0.3742, 0.0226], ["H", "2i", -0.0404, 0.3314, 0.5388], ["H", "2i", 0.067, 1.0075, 0.6054], ["H", "2i", 0.1068, 0.1598, 0.7692], ["H", "2i", 0.128, 0.9897, 0.3355], ["H", "2i", 0.1085, 0.3691, 0.6768], ["H", "2i", 0.2328, 0.4659, 0.2511], ["H", "2i", 0.2717, 0.1057, 0.9413], ["H", "2i", 0.2975, 0.6916, 0.081], ["H", "2i", 0.2916, 0.6083, 0.84], ["H", "2i", 0.3029, 0.9185, 0.5364], ["H", "2i", 0.3774, 0.1883, 0.1706], ["H", "2i", 0.3476, 0.4703, 0.8352], ["Zn", "2i", 0.2785, 0.3435, 0.4832], ["C", "2i", 0.0154, 0.7112, 0.9217], ["C", "2i", 0.0168, 0.0308, 0.7006], ["C", "2i", 0.0222, 0.9193, 0.7777], ["C", "2i", 0.1172, 0.3408, 0.2056], ["C", "2i", 0.165, 0.8735, 0.9771], ["C", "2i", 0.1625, 0.9776, 0.9035], ["C", "2i", 0.3156, 0.9319, 0.1085], ["C", "2i", 0.363, 0.821, 0.1488], ["C", "2i", 0.3557, 0.6699, 0.5799], ["C", "2i", 0.4127, 0.0991, 0.1966], ["C", "2i", 0.4073, 0.9596, 0.6361], ["C", "2i", 0.4505, 0.847, 0.6764], ["C", "2i", 0.4457, 0.2475, 0.6896], ["C", "2i", 0.5008, 0.8747, 0.2755], ["O", "2i", 0.0554, 0.3004, 0.574], ["O", "2i", 0.2028, 0.6092, 0.4879], ["O", "2i", 0.2447, 0.5, 0.8466], ["O", "2i", 0.3645, 0.2078, 0.5583], ["O", "2i", 0.4408, 0.5847, 0.5976], ["O", "2i", 0.5182, 0.6248, 0.2106]], "relaxed_in": "r²SCAN+rVV10", "starting_structure": "a measured one from the Crystallography Open Database"}, "values": {"band_gap_eV": 4.0, "gap_type": "indirect, but nearly direct", "valence_top_at": "Γ", "conduction_bottom_at": "zone-boundary point k = (0, 0, 0.5)", "least_direct_gap_eV": 4.01, "least_direct_gap_at": "Γ", "band_gap_with_spin_orbit_eV": 4.0}, "ground_state": {"method": "r²SCAN+rVV10", "program": "dft", "energy_above_hull_meV_per_atom": 145, "band_gap_eV": 3.27, "magnetic_order": "none"}, "notes_on_the_results": {"notes": ["Spin–orbit coupling doesn't change the gap in r²SCAN on this structure, and so is taken not to change HSE06's.", "The remaining notes are on the crystal's structure and ground state.", "The crystal's relaxation moved far from the starting structure.", "Its volume ends 7% smaller than in the measured structure from which it began. The calculation leaves out thermal and zero-point expansion."]}, "run_times": {"this_property": ["HSE06 single point with band energies (70 atoms, 12 k-points, bands at 6 k-points): 31 s on 32 vCPUs (AMD EPYC).", "r²SCAN single point, 2 runs (70 atoms): 10 s (18 k-points) and 27 s (72 k-points) on 16 vCPUs (AMD EPYC).", "r²SCAN single point with band energies, 2 runs (70 atoms, 18 k-points): 12 s (bands at 15 k-points) and 30 s (bands at 97 k-points) on 16 vCPUs (AMD EPYC).", "r²SCAN+SOC single point with band energies (70 atoms, 18 k-points, with a search for the band edges over many further k-points): 38 s on 16 vCPUs (AMD EPYC).", "Together these used 48 vCPU-minutes.", "Of these, the runs added for a study of the band edges with spin–orbit coupling (methods run: r²SCAN, r²SCAN+SOC) used 31 vCPU-minutes.", "A calculation may also rest on runs that weren't added for it."]}}